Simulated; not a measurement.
{"formula": "SrMoAsO6", "space_group": "P312", "property": "magnetic ground state among collinear orders", "method": {"name": "r²SCAN+U (U = 2.7 eV on Mo)", "program": "dft", "known_error": "On oxides and halides with a U in our tests, it told rightly whether a magnet has a net moment or is an antiferromagnet in 158 of 184, missed measured ordered moments by 0.3 μB on average, and gave an order to 10 of 11 that really have none. Its competing phases and elements may have used any of our builds. Put on one zero, their energies agreed within 0.13 meV per atom in nine of ten, but about one magnetic run in fifty ended in another state."}, "notes": ["The moments are spins alone, and a site's is that within a sphere whose radius is about 0.4 of its atom's shortest bond. That holds only a third to three quarters of a 4d or 5d ion's spin.", "The gap in r²SCAN+U may be too narrow, but a U on Mo or W can also open a gap in a crystal that is really a metal.", "A U can give moments to a compound with one d electron that really has none, as it does the metal SrVO₃, and VO₂, whose ions really pair."], "caution": "Some of these results are doubtful; see the notes after them.", "values": {"magnetic_order": "antiferromagnetic", "kind_of_order_is_decided_in_this_method": true, "net_moment_μB_per_formula_unit": 0.0, "site_moments_μB": {"Mo": [0.55, -0.55]}, "list_of_orders": [{"order": "the ground state's order (spins opposed in 2/3 of the Mo–Mo pairs at 5.12 Å and all at 5.31 Å)", "energy_meV_per_magnetic_atom": -12.0}, {"order": "spins opposed in 2/3 of the Mo–Mo pairs at 5.12 Å and half at 5.31 Å", "energy_meV_per_magnetic_atom": -11.9}, {"order": "spins opposed in 2/3 of the Mo–Mo pairs at 5.12 Å and none at 5.31 Å", "energy_meV_per_magnetic_atom": -11.7}, {"order": "spins opposed in none of the Mo–Mo pairs at 5.12 Å and all at 5.31 Å", "energy_meV_per_magnetic_atom": -0.3}, {"order": "parallel spins", "energy_meV_per_magnetic_atom": 0}]}, "structure": {"cell": {"a": 5.12, "c": 5.314}, "sites": [["Sr", "1a", 0, 0, 0], ["Mo", "1d", "1/3", "2/3", 0.5], ["As", "1f", "2/3", "1/3", 0.5], ["O", "6l", 0.4003, 0.0184, 0.3007]], "relaxed_in": "r²SCAN+U (U = 2.7 eV on Mo)", "starting_structure": "a calculated one from the Alexandria database"}, "ground_state": {"method": "r²SCAN+U", "program": "dft", "energy_above_hull_meV_per_atom": 72}, "notes_on_the_results": {"notes": ["By their coarse meshes of k-points, the list's energies can be several meV off.", "Spins are opposed in 2/3 of the Mo–Mo pairs at 5.12 Å and in all at 5.31 Å. The spins form alternating (101) layers, 3.4 Å apart.", "This is the lowest state found from six collinear starts. The list's distances and energies, per Mo, are from rougher runs with fewer k-points, on the structure relaxed from parallel spins. With the full k-points, and relaxed only where that promised a gain, this state lies 12.0 meV per Mo below parallel spins. Relaxing this order promised next to no gain, so its structure is the one to which the parallel start relaxed. The list leaves out the state without moments, which lies at +580.", "The electrons with a U may settle in several states, and this is the lowest that a search found in this cell."]}}